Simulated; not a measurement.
{"title": "CH(CH₃)₂* → H* + C₃H₆(g), at the two atoms of one dimer (Si–CH(CH₃)₂ and Si–H) on Si(001)-2×1", "sort": "β-hydride elimination", "process": "epitaxy on Si from the vapour, or its doping, pretreatment or contamination", "equation": "CH(CH₃)₂* → H* + C₃H₆(g)", "surface": "Si(001)-2×1: rows of dimers, eight to a cell. It is clean but for the reacting site. The site is the two atoms of one dimer (Si and Si), of which the first bears CH(CH₃)₂ and the second H. In the equation, * marks a group on the surface.", "series": [{"series": "β-hydride elimination, as the reaction changes (crystal: Si; face: (001)-2×1; cover of the other sites: none; site: the two atoms of one dimer; other atom's group: H)", "what_changes": "the reaction", "here": "CH(CH₃)₂* → H* + C₃H₆(g), at the two atoms of one dimer (Si–CH(CH₃)₂ and Si–H)"}, {"series": "β-hydride elimination, as the crystal changes (reaction: CH(CH₃)₂* → H* + C₃H₆(g); face: (001)-2×1; cover of the other sites: none; site: the two atoms of one dimer; other atom's group: H)", "what_changes": "the crystal", "here": "Si, at the two atoms of one dimer (Si–CH(CH₃)₂ and Si–H)"}, {"series": "β-hydride elimination, as the cover of the other sites changes (reaction: CH(CH₃)₂* → H* + C₃H₆(g); crystal: Si; face: (001)-2×1; other atom's group: H; at the two atoms of one dimer (Si–CH(CH₃)₂ and Si–H))", "what_changes": "the cover of the other sites", "here": "none"}, {"series": "β-hydride elimination, as the top layers change (reaction: CH(CH₃)₂* → H* + C₃H₆(g); crystal: Si; face: (001)-2×1; cover of the other sites: none; site: the two atoms of one dimer; other atom's group: H)", "what_changes": "the top layers", "here": "the crystal's own, at the two atoms of one dimer (Si–CH(CH₃)₂ and Si–H)"}], "method": {"slab": "The slab has 7 atomic layers, and was built at the bulk's r²SCAN+rVV10 lattice constants. Its lowest two layers are held, as is the underside's ending of H. The top's reconstruction and cover were chosen, and weren't tested against others. For this record DFT relaxed all but the 64 held atoms of the slab's 155 (Si₁₁₂C₃H₄₀), in a periodic cell of 15.37 by 15.37 Å at 90° (2.36 nm²) that is 25 Å high.", "dft": "Plane-wave PAW DFT in our DFT code, with a cutoff of 510 eV (around which the plane waves fade out), the single k-point (0.25, 0.25), Gaussian smearing of 0.02 eV and a dipole correction. Each gas is one molecule in a box, at the same cutoff. Structures were converged on r²SCAN+rVV10's own forces, to 0.03 eV/Å unless a doubt says otherwise, by our optimiser, in which a learned potential only chooses the next point. Each energy is then a single point with a search for lower electronic states, magnetic ones included. The values in HSE06-D3(BJ), rev-vdW-DF2 and RPBE are such single points on r²SCAN+rVV10's structures, and not those methods' own minima or saddles. RPBE has no dispersion term, so can put a state that dispersion binds, as it does a large adsorbed molecule, far too high.", "search": "Paths were searched with the potential PET-MAD (PET-MAD-S 1.6, learned from r²SCAN without spin), with D3(BJ) added. From 8 choices of reacting atoms it relaxed 104 poses with the bonds half made, tried to climb from 17 of them to saddles, and drove the bonds from 10 other starts, and found 5 paths, repeats included. The choices were of these sorts: the group's β H atom goes to the Si atom that bore the alkyl; the group's β H atom goes to a surface Si atom that is two bonds from its site; the group's β H atom goes to a surface Si atom that is three or more bonds from its site. 3 of the lowest paths were then tried in DFT. The record gives one that runs downhill from the gas if there is one, and otherwise the lowest, preferring those without side reactions. Each saddle has a negative curvature in DFT, and was followed down on both sides. A lower path, or another reaction altogether, may exist.", "zero_point_terms": "They are harmonic, from the vibrations of 18 atoms at and around the reacting bonds, with all the others held. Each is for r²SCAN+rVV10's own states, and needn't suit a method whose value is between others.", "warnings": "The optimiser's points go through the program's interface for dynamics, which can warn of a trajectory's energy whenever the search jumps to an unrelated structure. A real change of electronic state at a given structure shows against its single point, and is then listed as a doubt."}, "known_errors": ["Too few measurements were found to check this sort of step. Against 2 barriers to ethylene's leaving from ethyl groups on Si(001), with and without Ge, with zero-point terms added and the lowest of our mechanisms for each, r²SCAN+rVV10 was off by 0.06 eV on average (3% of their mean size), and too high in 1. On the same structures the error was 0.17 eV (9%) in HSE06-D3(BJ), 0.16 eV (8%) in rev-vdW-DF2, 0.59 eV (31%) in RPBE. Both references rest on desorption peaks with an assumed prefactor, and are uncertain by about 15%.", "In 94 random steps of this kind, a second search with two to four times the tries found a path more than 0.1 eV lower, or one with no barrier, in 6, where barriers averaged 1.0 eV. Six slower ones hadn't ended, and neither search can find a mechanism that wasn't among its routes.", "On our structures, mostly of non-metals, VASP's single points repeated 133 of r²SCAN+rVV10's barriers to 0.008 eV on average (1% of their mean size), and 159 reaction energies to 0.012 eV (1%). A finer k-mesh moved such values by under 0.01 eV on average (under 1%), and by 0.17 eV at most.", "Energies are electronic ones, extrapolated to no smearing, with no zero-point, thermal or entropy terms and no spin–orbit coupling. They hold for this slab and coverage, and the slab's size wasn't varied for this case."], "doubts": ["Some of these results are doubtful; see the notes after them."], "reacting_bonds": {"site_and_mechanism": "the group's β H atom goes to a surface Si atom that is two bonds from its site", "bonds_to_form": ["H149–Si15"], "bonds_to_break": ["C147–H149"], "bonds_free_to_break_or_stay": ["Si11–C147", "Si11–C146"]}, "outcome": "One saddle was found on the path.", "values": [{"quantity": "barrier", "definition": "The energy of the saddle less that of the surface before the step.", "eV": {"r²SCAN+rVV10": 1.77, "HSE06-D3(BJ)": 1.96, "rev-vdW-DF2": 1.67, "RPBE": 1.77}, "agreement": "The slab's 3 methods with dispersion span 0.29 eV, or 16% of r²SCAN+rVV10's value.", "zero_point_term_to_add_eV": {"r²SCAN+rVV10": -0.19}}, {"quantity": "reverse barrier", "definition": "The energy of the saddle less that of the path's end.", "eV": {"r²SCAN+rVV10": 0.74, "HSE06-D3(BJ)": 0.8, "rev-vdW-DF2": 0.66, "RPBE": 0.68}, "agreement": "The slab's 3 methods with dispersion span 0.14 eV, or 19% of r²SCAN+rVV10's value.", "zero_point_term_to_add_eV": {"r²SCAN+rVV10": -0.07}}, {"quantity": "largest rise", "definition": "Each method's own largest rise from one state to a later one, between the reactants and the products, among the states that it calculated. In r²SCAN+rVV10 it's from the surface before the step to the products apart.", "eV": {"r²SCAN+rVV10": 1.79, "HSE06-D3(BJ)": 1.97, "rev-vdW-DF2": 1.89, "RPBE": 1.77}, "agreement": "The slab's 3 methods with dispersion span 0.18 eV, or 10% of r²SCAN+rVV10's value.", "zero_point_term_to_add_eV": {"r²SCAN+rVV10": -0.17}}, {"quantity": "reaction energy", "definition": "The energy of the products apart less that of the surface before the step. It's negative where the step releases energy. The surface after was relaxed from this path's end, and may not be in its lowest form.", "eV": {"r²SCAN+rVV10": 1.79, "HSE06-D3(BJ)": 1.97, "rev-vdW-DF2": 1.89, "RPBE": 1.23}, "agreement": "The slab's 3 methods with dispersion agree on the sign, and span 0.18 eV, or 10% of r²SCAN+rVV10's value. RPBE, without dispersion, has the same sign as r²SCAN+rVV10.", "zero_point_term_to_add_eV": {"r²SCAN+rVV10": -0.17}}, {"quantity": "reaction energy to the lowest product found", "definition": "The same equation's energy, to the lowest product of a separate search over sites and conformers, which a learned potential proposed and DFT relaxed. No path to that product was calculated. This case's series take this value. Its route or site, before it relaxed: the group's β H atom goes to the Si atom that bore the alkyl. In it Si11 is bonded to H153, Si23, Si27 and Si12; H153 is bonded to Si11.", "eV": {"r²SCAN+rVV10": 1.64, "HSE06-D3(BJ)": 1.76, "rev-vdW-DF2": 1.53, "RPBE": 0.89}, "agreement": "The slab's 3 methods with dispersion agree on the sign, and span 0.23 eV, or 14% of r²SCAN+rVV10's value. RPBE, without dispersion, has the same sign as r²SCAN+rVV10."}, {"quantity": "reaction energy before anything leaves", "definition": "The energy of the path's end less that of the surface before the step.", "eV": {"r²SCAN+rVV10": 1.04, "HSE06-D3(BJ)": 1.17, "rev-vdW-DF2": 1.02, "RPBE": 1.08}, "agreement": "The slab's 3 methods with dispersion agree on the sign, and span 0.15 eV, or 14% of r²SCAN+rVV10's value. RPBE, without dispersion, has the same sign as r²SCAN+rVV10.", "zero_point_term_to_add_eV": {"r²SCAN+rVV10": -0.12}}, {"quantity": "desorption energy of what leaves", "definition": "The energy of the products apart less that of the path's end. It includes the surface's relaxation afterwards, and no barrier to it was searched for.", "eV": {"r²SCAN+rVV10": 0.75, "HSE06-D3(BJ)": 0.8, "rev-vdW-DF2": 0.88, "RPBE": 0.14}, "agreement": "The slab's 3 methods with dispersion agree on the sign, and span 0.13 eV, or 17% of r²SCAN+rVV10's value. RPBE, without dispersion, has the same sign as r²SCAN+rVV10.", "zero_point_term_to_add_eV": {"r²SCAN+rVV10": -0.05}}], "rate_constants": {"about": "log₁₀ of rates in s⁻¹ over one saddle at one site, by harmonic transition-state theory. Each takes its method's energies, and r²SCAN+rVV10's quantum vibrations of the atoms that the zero-point terms cover, with those under 50 cm⁻¹ raised to that. The spread is that of the methods with dispersion. It isn't the whole error, since tunnelling, other paths, anharmonic motion and the other atoms' entropy are left out. None is given where a barrier is too low for the theory, or from a molecule that the method binds by under 3kT. They haven't been checked against measurements, and aren't rates of growth or etching.", "tables": [{"of": "From the surface before the step over the saddle.", "rates": [{"celsius": 400, "log10_per_second": {"r²SCAN+rVV10": 1.0, "HSE06-D3(BJ)": -0.4, "rev-vdW-DF2": 1.8, "RPBE": 1.1}, "spread_in_decades": 2.2}, {"celsius": 600, "log10_per_second": {"r²SCAN+rVV10": 3.9, "HSE06-D3(BJ)": 2.8, "rev-vdW-DF2": 4.5, "RPBE": 3.9}, "spread_in_decades": 1.7}, {"celsius": 800, "log10_per_second": {"r²SCAN+rVV10": 5.7, "HSE06-D3(BJ)": 4.8, "rev-vdW-DF2": 6.1, "RPBE": 5.7}, "spread_in_decades": 1.3}, {"celsius": 1000, "log10_per_second": {"r²SCAN+rVV10": 6.9, "HSE06-D3(BJ)": 6.2, "rev-vdW-DF2": 7.3, "RPBE": 6.9}, "spread_in_decades": 1.1}]}, {"of": "Backwards from the path's end over the saddle. The molecule can desorb instead, so this doesn't rank gases by how readily they react.", "rates": [{"celsius": 400, "log10_per_second": {"r²SCAN+rVV10": 7.6, "HSE06-D3(BJ)": 7.1, "rev-vdW-DF2": 8.2, "RPBE": null}, "spread_in_decades": 1.1}, {"celsius": 600, "log10_per_second": {"r²SCAN+rVV10": 8.8, "HSE06-D3(BJ)": 8.4, "rev-vdW-DF2": 9.3, "RPBE": null}, "spread_in_decades": 0.9}, {"celsius": 800, "log10_per_second": {"r²SCAN+rVV10": 9.5, "HSE06-D3(BJ)": 9.3, "rev-vdW-DF2": 9.9, "RPBE": null}, "spread_in_decades": 0.6}, {"celsius": 1000, "log10_per_second": {"r²SCAN+rVV10": 10.1, "HSE06-D3(BJ)": 9.8, "rev-vdW-DF2": 10.4, "RPBE": null}, "spread_in_decades": 0.6}]}]}, "notes": ["HSE06-D3(BJ)'s values are less sure, since the program warned of the surface before the step, the saddle, the path's end and the surface after the step (dispersion reference change)."], "states": {"about": "All of these are r²SCAN+rVV10's, unless a key names another method. An atom's number is its place in the cell, and a bonded neighbour is any atom within about 1.3 times the sum of the covalent radii, which at a saddle can be a mere contact. Energies count from the surface before the step, with any arriving gas far away. An imaginary wavenumber is from DFT's curvature along a direction that the optimiser's model gave, so its size is a lower limit. Stiff vibrations are the harmonic ones above 1300 cm⁻¹, of the atoms around the reacting bonds alone. Bader's charges are left out where their basins were doubtful, and on a slab with covalent bonds between like atoms, where their signs can mislead. Löwdin's are on another scale, and are too positive by the electrons that their orbitals miss, as their mean shows. Atoms' moments are Hirshfeld's. A slab's gap and edges are those of the whole thin slab at its k-points, surface states and underside included, so they aren't the material's own. Those points omit Γ, so they can overstate even the slab's gap, and serve only to compare states. Where a molecule has no bound empty level, its LUMO is a state of its box. The dipole is the whole cell's, and is positive where its positive end is on top.", "in_order": [{"state": "the surface before the step", "is": "a minimum", "energy_eV": 0.0, "lengths_Å": {"H149–Si15": 3.99, "C147–H149": 1.09, "Si11–C147": 2.84, "Si11–C146": 1.9}, "bonded_neighbours_Å": {"Si11": "C146 1.90, Si23 2.36, Si27 2.37, Si12 2.41", "Si15": "Si16 2.32, Si31 2.33, Si27 2.33", "C146": "H155 1.10, C147 1.53, C151 1.53, Si11 1.90", "C147": "H149 1.09, H148 1.09, H150 1.09, C146 1.53", "H149": "C147 1.09"}, "loewdin_charges_e": {"Si11": 0.35, "Si15": 0.23, "C146": -0.3, "C147": -0.44, "H149": 0.2, "mean of all atoms": 0.04}, "gap_eV": {"r²SCAN+rVV10": 0.65, "HSE06-D3(BJ)": 1.02}, "band_edges_from_the_vacuum_eV": {"r²SCAN+rVV10": {"highest_filled": -5.18, "lowest_empty": -4.53}, "HSE06-D3(BJ)": {"highest_filled": -5.35, "lowest_empty": -4.33}}, "dipole_e_Å": -0.07}, {"state": "the path's start", "is": "a minimum", "energy_eV": 0.0, "lengths_Å": {"H149–Si15": 3.24, "C147–H149": 1.09, "Si11–C147": 2.84, "Si11–C146": 1.9}}, {"state": "the saddle", "is": "a saddle", "energy_eV": 1.77, "lengths_Å": {"H149–Si15": 1.55, "C147–H149": 2.02, "Si11–C147": 2.95, "Si11–C146": 2.11}, "angles_deg": {"C147–H149–Si15": 137}, "imaginary_wavenumber_per_cm": 467, "bonded_neighbours_Å": {"Si11": "C146 2.11, Si27 2.33, Si23 2.37, Si12 2.40", "Si15": "H149 1.55, Si27 2.34, Si31 2.39, Si16 2.42", "C146": "H155 1.10, C147 1.40, C151 1.52, Si11 2.11", "C147": "H150 1.08, H148 1.08, C146 1.40", "H149": "Si15 1.55"}, "loewdin_charges_e": {"Si11": 0.3, "Si15": 0.16, "C146": -0.23, "C147": -0.16, "H149": -0.06, "mean of all atoms": 0.04}, "gap_eV": {"r²SCAN+rVV10": 0.44, "HSE06-D3(BJ)": 0.77}, "dipole_e_Å": 0.24}, {"state": "the path's end", "is": "a minimum", "energy_eV": 1.04, "lengths_Å": {"H149–Si15": 1.5, "C147–H149": 3.24, "Si11–C147": 2.15, "Si11–C146": 2.4}, "bonded_neighbours_Å": {"Si11": "C147 2.15, C146 2.40, Si23 2.36, Si27 2.37, Si12 2.39", "Si15": "H149 1.50, Si27 2.36, Si31 2.37, Si16 2.44", "C146": "H155 1.09, C147 1.38, C151 1.48, Si11 2.40", "C147": "H150 1.08, H148 1.09, C146 1.38, Si11 2.15", "H149": "Si15 1.50"}, "loewdin_charges_e": {"Si11": 0.3, "Si15": 0.14, "C146": 0.0, "C147": -0.33, "H149": -0.07, "mean of all atoms": 0.04}, "gap_eV": {"r²SCAN+rVV10": 0.42, "HSE06-D3(BJ)": 0.78}, "dipole_e_Å": 0.24}, {"state": "the surface after the step", "is": "a minimum", "lengths_Å": {"H149–Si15": 1.49}, "stiff_vibrations_per_cm": [2165, 2166], "bonded_neighbours_Å": {"Si11": "Si23 2.34, Si27 2.35, Si12 2.40", "Si15": "H149 1.49, Si27 2.36, Si31 2.36, Si16 2.40", "H149": "Si15 1.49"}, "loewdin_charges_e": {"Si11": 0.04, "Si15": 0.17, "H149": -0.04, "mean of all atoms": 0.04}, "moments_muB": {"cell": 0.0, "Si16": -0.59, "Si11": 0.59}, "gap_eV": {"r²SCAN+rVV10": 0.65, "HSE06-D3(BJ)": 1.03}, "band_edges_from_the_vacuum_eV": {"r²SCAN+rVV10": {"highest_filled": -5.29, "lowest_empty": -4.64}, "HSE06-D3(BJ)": {"highest_filled": -5.45, "lowest_empty": -4.43}}, "dipole_e_Å": -0.22}, {"state": "the leaving gas", "is": "a molecule of C₃H₆", "bonded_neighbours_Å": {"C146": "H155 1.09, C147 1.33, C151 1.49", "C147": "H148 1.08, H150 1.08, C146 1.33"}, "loewdin_charges_e": {"C146": -0.09, "C147": -0.33, "mean of all atoms": 0.04}, "homo_lumo_gap_eV": {"r²SCAN+rVV10": 6.02, "HSE06-D3(BJ)": 6.57}}]}, "structures": {"about": "Positions in Å of the reacting groups and the atoms that hold them, with the vacuum along +z. The slab is periodic in its plane, so two bonded atoms may be printed a cell apart. The minima and saddles are r²SCAN+rVV10's.", "the path's start": "Si11 8.46 7.69 15.04; Si12 10.87 7.69 14.98; Si15 8.72 11.56 14.53; Si16 10.94 11.51 15.23; Si23 7.80 5.82 13.76; Si27 7.80 9.56 13.75; Si31 7.80 13.57 13.82; C146 7.70 7.70 16.78; C147 8.10 8.96 17.56; H148 9.19 9.08 17.61; H149 7.69 9.86 17.09; H150 7.72 8.92 18.58; C151 6.17 7.56 16.72; H152 5.75 7.55 17.73; H153 5.73 8.41 16.19; H154 5.86 6.64 16.21; H155 8.12 6.82 17.28", "the saddle": "Si11 8.49 7.82 14.82; Si12 10.88 7.73 14.94; Si15 8.58 11.46 14.90; Si16 10.97 11.47 15.31; Si23 7.78 5.82 13.79; Si27 7.83 9.68 13.59; Si31 7.81 13.48 13.88; C146 7.65 8.06 16.75; C147 7.99 9.28 17.34; H148 9.01 9.52 17.58; H149 7.92 10.96 16.21; H150 7.22 9.93 17.73; C151 6.18 7.66 16.70; H152 5.76 7.63 17.71; H153 5.61 8.39 16.12; H154 6.04 6.69 16.24; H155 8.36 7.28 17.04", "the path's end": "Si11 8.53 7.72 14.80; Si12 10.91 7.69 14.93; Si15 8.51 11.55 15.01; Si16 10.93 11.49 15.33; Si23 7.79 5.77 13.70; Si27 7.81 9.70 13.71; Si31 7.83 13.48 13.82; C146 7.70 6.89 16.90; C147 7.81 8.25 16.76; H148 8.70 8.78 17.08; H149 7.80 11.47 16.33; H150 6.91 8.85 16.64; C151 6.42 6.15 16.86; H152 6.10 5.99 17.90; H153 5.63 6.72 16.36; H154 6.51 5.17 16.40; H155 8.60 6.32 17.16"}, "notes_on_the_results": {"doubts": ["A further relaxation, which began with an unpaired electron on each lone dangling bond, lowered the surface after the step by 0.36 eV in r²SCAN+rVV10, and the values use that form. The way to it wasn't calculated, and any other state with two such bonds may be too high by about as much.", "The program warned of the lowest product in HSE06-D3(BJ) (dispersion reference change)."]}, "run_times": ["relaxations with the learned potential PET-MAD and D3(BJ) (155 atoms): 153 s on 8 vCPUs (AMD EPYC).", "r²SCAN+rVV10 relaxation in our DFT code, with the learned potential PET-MAD choosing the steps, 14 runs (146 to 155 atoms): 69 to 493 s each on 16 vCPUs (AMD EPYC, Intel Xeon).", "r²SCAN+rVV10 single point in our DFT code, with a search for lower electronic states, 16 runs (146 to 155 atoms): 134 to 415 s each on 16 vCPUs (AMD EPYC, Intel Xeon, Intel Xeon 6975P-C).", "search for the step's paths with the learned potential PET-MAD and D3(BJ) (155 atoms): 3,246 s on 16 vCPUs (AMD EPYC).", "r²SCAN+rVV10 search for saddles and their ends in our DFT code, with the learned potential PET-MAD choosing the steps (155 atoms): 2,671 s on 16 vCPUs (Intel Xeon).", "search for the lowest product with the learned potential PET-MAD and D3(BJ) (155 atoms): 517 s on 16 vCPUs (AMD EPYC).", "r²SCAN+rVV10 relaxation of a molecule in our DFT code, with the learned potential PET-MAD choosing the steps (9 atoms): 18 s on 8 vCPUs (AMD EPYC).", "r²SCAN+rVV10 single point of a molecule in our DFT code, with a search for lower electronic states (9 atoms): 28 s on 8 vCPUs (AMD EPYC).", "rev-vdW-DF2 single point in our DFT code, with a search for lower electronic states, 2 runs (146 to 155 atoms): 185 to 192 s each on 16 vCPUs (Intel Xeon).", "RPBE single point in our DFT code, with a search for lower electronic states, 2 runs (146 to 155 atoms): 65 to 124 s each on 16 vCPUs (AMD EPYC, Intel Xeon).", "HSE06-D3(BJ) single point in our DFT code, with a search for lower electronic states, 2 runs (146 to 155 atoms): 580 to 1,013 s each on 16 vCPUs (AMD EPYC, Intel Xeon).", "rev-vdW-DF2 single point of a molecule in our DFT code, with a search for lower electronic states (9 atoms): 23 s on 8 vCPUs (AMD EPYC).", "RPBE single point of a molecule in our DFT code, with a search for lower electronic states (9 atoms): 14 s on 8 vCPUs (AMD EPYC).", "HSE06-D3(BJ) single point of a molecule in our DFT code, with a search for lower electronic states (9 atoms): 29 s on 8 vCPUs (AMD EPYC).", "rev-vdW-DF2 single points on 3 structures in our DFT code, with a search for lower electronic states (155 atoms): 601 s on 16 vCPUs (Intel Xeon).", "RPBE single points on 3 structures in our DFT code, with a search for lower electronic states (155 atoms): 369 s on 16 vCPUs (AMD EPYC).", "HSE06-D3(BJ) single points on 3 structures in our DFT code, with a search for lower electronic states (155 atoms): 3,471 s on 16 vCPUs (Intel Xeon).", "r²SCAN+rVV10 force constants by finite differences in our DFT code, 4 runs (146 to 155 atoms): 1,563 to 3,833 s each on 16 vCPUs (AMD EPYC, Intel Xeon).", "r²SCAN+rVV10 force constants by finite differences in our DFT code (9 atoms): 195 s on 8 vCPUs (AMD EPYC)."]}